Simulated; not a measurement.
{"formula": "La2ZnZrO6", "space_group": "R-3", "property": "infrared spectrum", "method": {"name": "r²SCAN, from the harmonic vibrations at Γ and the Born charges", "program": "dft", "known_error": "In our tests of r²SCAN on 200 measured infrared and Raman lines of 41 crystals, half of the frequencies were within 1.6% and nine in ten within 7%, soft ones worst, but no intensity was compared with a measurement."}, "notes": ["By symmetry, the optical modes are 4Ag + 4Eg, seen in Raman spectra alone; and 5Au + 5Eu, seen in infrared spectra alone.", "Only a few kinds of bond are examined in naming a mode's motion, so it may also stretch others.", "An imaginary frequency means that in r²SCAN the crystal would distort along that vibration.", "The lines are at their harmonic, transverse frequencies, and a negative one is imaginary. Stability away from Γ wasn't calculated. Intensities are areas, averaged over directions and for a mole of the formula as it's written. A relative one has the largest as 100, and is null where symmetry forbids the line. Brackets give the direction of the field that is absorbed. Only the main shares of the kinetic energy are given.", "The remaining notes are on the crystal's structure and ground state.", "The gap in r²SCAN is typically 20 to 30% too narrow, by our tests."], "values": {"infrared_active_lines": 10, "strongest_line_cm-1": null, "as_calculated_for_the_unstable_structure": {"strongest_line_cm-1": 308, "its_intensity_km_per_mol": 4166, "total_intensity_km_per_mol": 10181, "highest_polar_longitudinal_frequency_cm-1": 651, "lines": [{"frequency_cm-1": -42, "symmetry": "Eg", "relative_intensity": null, "raman_active": true, "kinetic_energy": "O 72%, La 28%"}, {"frequency_cm-1": -32, "symmetry": "Au (∥ c)", "relative_intensity": 27, "raman_active": false, "kinetic_energy": "O 56%, La 37%"}, {"frequency_cm-1": 70, "symmetry": "Ag", "relative_intensity": null, "raman_active": true, "kinetic_energy": "La 95%"}, {"frequency_cm-1": 101, "symmetry": "Eu (⊥ c)", "relative_intensity": 24, "raman_active": false, "kinetic_energy": "O 74%, La 20%"}, {"frequency_cm-1": 177, "symmetry": "Eu (⊥ c)", "relative_intensity": 6, "raman_active": false, "kinetic_energy": "Zn 69%"}, {"frequency_cm-1": 187, "symmetry": "Eg", "relative_intensity": null, "raman_active": true, "kinetic_energy": "La 72%, O 28%"}, {"frequency_cm-1": 189, "symmetry": "Au (∥ c)", "relative_intensity": 9, "raman_active": false, "kinetic_energy": "Zn 80%"}, {"frequency_cm-1": 245, "symmetry": "Eu (⊥ c)", "relative_intensity": 28, "raman_active": false, "kinetic_energy": "O 37%, Zr 36%, Zn 15%"}, {"frequency_cm-1": 258, "symmetry": "Au (∥ c)", "relative_intensity": 7, "raman_active": false, "kinetic_energy": "Zr 69%, O 21%"}, {"frequency_cm-1": 308, "symmetry": "Eu (⊥ c)", "relative_intensity": 100, "raman_active": false, "kinetic_energy": "O 62%, Zr 34%"}, {"frequency_cm-1": 334, "symmetry": "Ag", "relative_intensity": null, "raman_active": true, "kinetic_energy": "O 96%"}, {"frequency_cm-1": 366, "symmetry": "Ag", "relative_intensity": null, "raman_active": true, "kinetic_energy": "O 99%"}, {"frequency_cm-1": 401, "symmetry": "Eg", "relative_intensity": null, "raman_active": true, "kinetic_energy": "O 100%"}, {"frequency_cm-1": 426, "symmetry": "Au (∥ c)", "relative_intensity": 0, "raman_active": false, "kinetic_energy": "O 100%"}, {"frequency_cm-1": 484, "symmetry": "Au (∥ c)", "relative_intensity": 19, "raman_active": false, "kinetic_energy": "O 93%", "motion": "stretches Zr–O and Zn–O"}, {"frequency_cm-1": 486, "symmetry": "Eg", "relative_intensity": null, "raman_active": true, "kinetic_energy": "O 100%", "motion": "stretches Zr–O and Zn–O"}, {"frequency_cm-1": 535, "symmetry": "Eu (⊥ c)", "relative_intensity": 22, "raman_active": false, "kinetic_energy": "O 95%", "motion": "stretches Zr–O and Zn–O"}, {"frequency_cm-1": 700, "symmetry": "Ag", "relative_intensity": null, "raman_active": true, "kinetic_energy": "O 100%", "motion": "stretches Zr–O and Zn–O"}]}}, "structure": {"cell": {"a": 5.782, "c": 13.79}, "sites": [["La", "6c", 0, 0, 0.2462], ["Zn", "3a", 0, 0, 0], ["Zr", "3b", 0, 0, 0.5], ["O", "18f", 0.0015, 0.4097, 0.2493]], "relaxed_in": "r²SCAN", "starting_structure": "a calculated one from the Alexandria database"}, "ground_state": {"method": "r²SCAN", "program": "dft", "energy_above_hull_meV_per_atom": 57, "magnetic_order": "none"}, "notes_on_the_results": {"notes": ["No line or strength counts as a value, since the structure is unstable.", "The Born charges, as means over directions and each element's atoms, are 4.20 for La, 2.61 for Zn, 5.14 for Zr and −2.69 for O. A line's dipole needn't follow from the mean Born charges, since their principal values run from −3.40 to −2.07 for O."]}, "run_times": {"this_property": ["r²SCAN DFPT Γ-point phonons, permittivity and Born charges with their ground state (10 atoms, 4×4×4 k-mesh, further k-points of its own for the field's response): 22 s on 16 vCPUs (Intel Xeon)."]}}